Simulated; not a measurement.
{"material": "amorphous Zn₆₉In₂₀Ga₆Si₅ oxide", "nominal_atomic_percent": {"Ga": 2.75, "In": 9.17, "O": 54.13, "Si": 2.29, "Zn": 31.65}, "how_its_cells_were_made": "The learned potential PET-MAD-S 1.6 cooled 6 melts of about 100 atoms (starting temperature 2800 to 3300 K) at 61 to 190 K/ps, with its pressure corrected to DFT's, to 45% of their starting temperature, and then to 300 K in a few ps. VASP, in r²SCAN+rVV10 without spin, then relaxed each glass's atoms and volume at 0 K. Springs kept the hot anions from pairing. So fast a quench leaves more disorder than a real glass has, and the composition may really crystallise or unmix.", "cell": "Number 2 of 6. One cell's values scatter about the glass's.", "atoms_in_the_cell": {"Ga": 3, "In": 9, "O": 53, "Si": 2, "Zn": 31}, "structure": {"method": "A learned potential's quench, last relaxed in r²SCAN+rVV10 by our DFT code.", "cubic_cell_side_angstrom": 10.541, "positions_angstrom": {"Ga": [[2.78, 4.04, 2.27], [9.27, 7.82, 9.1], [2.43, 2.98, 9.85]], "In": [[5.97, 7.4, 9.26], [3.78, 8.04, 1.52], [7.7, 8.16, 2.98], [2.45, 0.88, 2.15], [4.67, 9.53, 3.95], [5.76, 5.79, 2.32], [7.85, 10.23, 10.38], [6.93, 3.25, 10.4], [0.77, 0.07, 9.31]], "O": [[0.76, 3.51, 8.95], [2.1, 9.71, 7.85], [10.18, 9.11, 10.09], [4.65, 3.42, 4.56], [9.62, 8.25, 7.36], [3.71, 5.68, 2.56], [5.23, 8.94, 5.88], [5.61, 8.02, 2.84], [7.39, 10.23, 8.28], [0.51, 7.29, 4.91], [5.78, 4.21, 6.81], [6.06, 5.68, 4.57], [7.98, 8.01, 5.02], [0.83, 9.99, 2.34], [2.03, 1.24, 10.45], [3.22, 0.5, 4.35], [0.24, 6.65, 1.73], [6.25, 5.01, 9.55], [8.85, 3.95, 0.62], [1.54, 6.56, 7.67], [5.37, 1.28, 6.89], [9.52, 4.65, 3.84], [8.25, 9.74, 1.89], [3.26, 4.6, 8.34], [4.07, 7.08, 8.15], [10.41, 1.15, 7.84], [3.99, 10.15, 1.51], [2.22, 7.88, 0.1], [7.76, 8.05, 10.13], [2.79, 2.32, 6.59], [4.93, 6.7, 0.42], [3.33, 5.67, 5.93], [2.49, 4.53, 0.41], [8.15, 0.52, 5.79], [6.37, 3.76, 1.92], [3.76, 2.51, 2.02], [10.07, 6.24, 9.68], [10.46, 2.63, 5.62], [4.87, 9.44, 9.33], [9.55, 1.13, 0.04], [7.79, 6.26, 2.16], [1.82, 4.52, 3.86], [5.94, 0.74, 3.64], [7.83, 2.96, 8.43], [7.27, 3.3, 4.82], [2.93, 8.22, 3.5], [9.16, 5.22, 6.93], [9.08, 2.0, 2.97], [1.16, 2.64, 2.16], [4.23, 2.49, 9.58], [7.01, 6.99, 7.52], [0.82, 9.99, 5.53], [6.43, 1.25, 0.39]], "Si": [[5.93, 4.19, 5.2], [3.07, 5.99, 7.5]], "Zn": [[0.25, 3.06, 3.8], [0.56, 8.48, 1.13], [2.99, 6.44, 4.23], [7.29, 1.47, 7.33], [3.12, 8.57, 9.02], [9.32, 6.86, 5.86], [5.4, 9.96, 7.53], [2.43, 0.36, 6.18], [7.67, 1.35, 4.13], [8.02, 9.25, 6.64], [0.97, 8.36, 6.78], [9.55, 2.46, 9.06], [9.07, 5.91, 0.8], [0.14, 5.24, 8.13], [1.16, 8.93, 3.98], [8.14, 4.0, 2.7], [7.29, 5.0, 7.83], [9.69, 0.38, 2.16], [8.96, 3.89, 5.59], [6.16, 7.23, 5.79], [10.13, 2.68, 1.13], [4.57, 0.62, 10.34], [1.02, 2.65, 7.2], [4.77, 1.55, 5.06], [4.33, 5.07, 9.97], [5.58, 1.93, 2.17], [4.51, 2.9, 7.69], [1.34, 6.09, 0.13], [2.88, 3.81, 5.33], [0.32, 5.96, 3.53], [10.02, 0.7, 5.96]]}}, "density": {"method": "The volume that VASP's r²SCAN+rVV10 gave after the learned potential's quench.", "known_error": "It was 4% from the measured density (root mean square) in 45 oxide glasses and dense films.", "g_per_cm3": 5.92}, "thermal_conductivity": {"method": "Calculated by the harmonic theory of Allen and Feldman, in r²SCAN+rVV10 without spin, by our plane-wave PAW DFT code. That relaxed the cell's atoms again at its volume, to 0.003 eV/Å, and found its force constants by perturbation theory, at 500 eV and Γ. They were interpolated to 4×4×4 wavevectors, with the long-ranged forces of the Born charges. A mode's diffusivity sums its couplings to the others by the heat flux, and we gave that sum's delta function a Gaussian's standard deviation of 0.98 meV, which is four spacings of the lower half of the modes. The modes have Bose–Einstein statistics, and the structure is frozen at every temperature. Anharmonicity, the long free paths of sound waves, any electrons' heat and a film's interfaces are left out.", "known_error": "It usually reads low, and it failed its check on films. For about 55 bulk oxide glasses at room temperature, it gave a median 0.8 of the measured value, and 0.65 to 1.1 for eight in ten. About a quarter of those were measured as diffusivities, which we multiplied by our own heat capacities. For 19 oxide and nitride films the median was 0.8 too, but that range was 0.5 to 1.6, and it predicted the changes between one laboratory's films no better than assuming none. In–Zn and In–Ga–Zn oxides read 0.45 to 0.75, and no oxide of Hf or Zr could be checked. Other temperatures are nearly unchecked, and the cold values can be much lower still, as Si₃N₄'s was at 100 K.", "at_300_k_w_per_m_k": 0.803, "along_x_y_and_z_at_300_k_w_per_m_k": [0.767, 0.83, 0.812], "by_temperature_w_per_m_k": {"100 K": 0.488, "150 K": 0.62, "200 K": 0.707, "250 K": 0.764, "300 K": 0.803, "400 K": 0.849, "500 K": 0.873, "600 K": 0.888}}, "dielectric_response": {"method": "Perturbation theory in r²SCAN+rVV10 by our DFT code, on a shifted 2×2×2 mesh, with the ions' part from the harmonic modes at Γ. One soft mode can dominate that part in a cell.", "known_error": "These weren't themselves checked against measurements. In 356 oxide cells both constants were a median 2% above those of a method in VASP, whose static constant erred by about 25% against measured oxides. That one was 1.6 to 1.8 times too high for five of nine films with much La or Zr, and only 0.4 to 0.6 of the four highest measured constants, those of Nb₂O₅, SrTa₂O₆, LaLuO₃ and a bismuth borate.", "electronic_dielectric_constant": 4.27, "static_dielectric_constant": 15.0, "mean_born_charges_e": {"Ga": 2.96, "In": 3.22, "O": -2.08, "Si": 3.22, "Zn": 2.12}}, "notes_on_the_results": {"remarks": ["1 of the 6 melts showed Bragg peaks at first, and ended amorphous only when cooled again, faster."]}, "run_times": ["r²SCAN+rVV10 relaxation, perturbation theory with a field and Allen–Feldman sums in our DFT code (98 atoms): 592 s on 16 vCPUs (AMD EPYC)."]}